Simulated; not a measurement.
{"formula": "SrSn3", "space_group": "P4mm", "property": "electric field gradients and quadrupole couplings", "method": {"name": "r²SCAN", "program": "dft", "known_error": "In our tests on 74 crystals, 83 quadrupole couplings of various elements lay typically 10% from the measured ones, and within 25% four times in five, though small ones can be far off."}, "notes": ["The gradients are for atoms at rest. Vzz is the tensor's principal value of largest size. A coupling is the size of eQVzz/h, for the isotope's tabulated quadrupole moment Q (Stone, IAEA, INDC(NDS)-0833, 2021). A site's number counts its element's sites in the structure's order.", "Spin–orbit coupling is left out, which can move the gradients at and beside Sn. In our tests it moved some heavy elements' by next to nothing, and Bi's in Bi₂Se₃ by over half.", "The remaining notes are on the crystal's structure and ground state.", "r²SCAN puts grey tin, the reference for Sn, about 0.1 eV per atom too far below white tin, the metal (against the real difference in Mehl et al., arXiv:2010.07168). So a metal's formation energy can be about 0.1 eV too high for each Sn atom, as our fit to measured intermetallics also finds, with a wide scatter. That changes its energy above the hull only where elemental Sn is a competing phase."], "caution": "Some of these results are doubtful; see the notes after them.", "values": {"sites": {"Sr": {"Vzz_1e21_V_per_m2": -0.3, "asymmetry": 0.0, "Vzz_axis": "along c", "isotope": "87Sr", "quadrupole_coupling_size_MHz": 2.25, "highest_NQR_line_MHz": 0.375}, "Sn1": {"Vzz_1e21_V_per_m2": 4.47, "asymmetry": 0.0}, "Sn2": {"Vzz_1e21_V_per_m2": 12.1, "asymmetry": 0.65}}}, "structure": {"cell": {"a": 4.749, "c": 5.327}, "sites": [["Sr", "1a", 0, 0, 0], ["Sn", "1b", 0.5, 0.5, 0.1466], ["Sn", "2c", 0.5, 0, 0.5197]], "relaxed_in": "r²SCAN", "starting_structure": "a calculated one from the Open Quantum Materials Database"}, "ground_state": {"method": "r²SCAN", "program": "dft", "energy_above_hull_meV_per_atom": 53, "magnetic_order": "none"}, "notes_on_the_results": {"notes": ["At Sn1 and Sn2, a coarser mesh of k-points may change the gradient by up to a quarter, or by 0.04 × 10²¹ V/m² where it is small."]}, "run_times": {"this_property": ["r²SCAN single point with electric field gradients (4 atoms, 8,424 k-points): 14 s on 16 vCPUs (AMD EPYC).", "r²SCAN single point with electric field gradients (4 atoms, 3,168 k-points): 56 s on 4 vCPUs (Intel Xeon).", "Together these used 7.5 vCPU-minutes."]}}